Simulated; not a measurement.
{"formula": "LaPdSi", "space_group": "I4_1md", "property": "electron–phonon coupling and superconductivity", "method": {"name": "Harmonic phonons and their coupling to the electrons by linear response in r²SCAN, without spin–orbit coupling, and then the isotropic Eliashberg equations, with an assumed μ* of 0.13, the conventional value (arXiv:cond-mat/9604124), which we take at the phonons' root mean square energy", "program": "dft", "known_error": "In our tests on 39 superconductors it gave 0.3 to 5.5 times the measured transition temperature, and typically 1.3 times, on 20 its λ was typically 1.5 times the value inferred from experiment, and a few metals that hardly superconduct, or don't, got transitions of up to 12 K."}, "notes": ["The mesh of phonons stands for a supercell 12 Å wide. The electrons' smearing of 0.4 eV, with which the phonons were calculated, can hide a weak charge-density wave. For the sums over the Fermi surface, the phonons and their coupling were interpolated onto a much denser mesh.", "Our own script gets the gap at 0 K, which is Δ and not 2Δ, from the isotropic transition by Mitrović's fit, the coherence length from that gap, and the penetration depth from λ and the plasma energy, as means over directions for a crystal without defects."], "caution": "Some of these results are doubtful; see the notes after them.", "structure": {"cell": {"a": 4.274, "c": 14.72}, "sites": [["La", "4a", 0, 0, 0], ["Pd", "4a", 0, 0, 0.4134], ["Si", "4a", 0, 0, 0.581]], "relaxed_in": "r²SCAN", "starting_structure": "a calculated one from the Alexandria database"}, "values": {"electron_phonon_coupling_lambda": 0.71, "lambda_by_the_element_that_moves": {"La": 0.25, "Pd": 0.2, "Si": 0.26}, "three_lowest_branches_share_of_lambda_percent": 22, "most_strongly_coupled_share_of_the_zone_that_gives_half_of_lambda_percent": 39, "superconducting_temperature_K": 4.3, "superconducting_temperature_at_other_mu_star_K": {"0.10": 5.8, "0.16": 3.0}, "superconducting_temperature_anisotropic_K": 4.6, "superconducting_temperature_by_mcmillans_formula_K": 4.7, "superconducting_temperature_by_allen_and_dynes_formula_K": 4.9, "superconducting_gap_meV": 0.67, "gap_spread_percent": 42, "london_penetration_depth_nm": 83, "coherence_length_nm": 68, "sommerfeld_coefficient_with_phonon_enhancement_mJ_per_K2_per_mol_of_formula_units": 7.4, "states_of_both_spins_at_fermi_level_per_eV_per_atom": 0.61, "plasma_energy_eV": 3.1, "root_mean_square_fermi_speed_1e6_m_per_s": 0.37, "coupling_weighted_logarithmic_mean_phonon_energy_meV": 14, "coupling_weighted_root_mean_square_phonon_energy_meV": 18, "lambda_times_mean_square_phonon_energy_meV2": 240, "phonon_energy_below_which_half_of_lambda_lies_meV": 13, "highest_phonon_energy_meV": 39}, "ground_state": {"method": "r²SCAN", "program": "dft", "energy_above_hull_meV_per_atom": 0, "magnetic_order": "none"}, "notes_on_the_results": {"notes": ["The density of states is averaged over much less than 0.1 eV, and a mean over that range differs from it.", "The anisotropic transition temperature is from equations that let the gap vary over the Fermi surface, and follow the density of states away from the Fermi level. At a quarter of that temperature, the middle 90% of the states at the Fermi level have gaps of 0.53 to 0.83 meV, a spread of 42% of their mean.", "With an eighth of the points on the mesh for the Fermi surface, λ comes out within 1%, and the transition within 0.1 K. The full mesh's density of states is within 3% of the converged one. The phonons' own mesh wasn't refined. The phonons were calculated directly at none of the wavevectors that would double the primitive cell, so an instability there could be missed."]}, "run_times": {"this_property": ["r²SCAN single point, 2 runs (6 atoms): 6 s (64 k-points) and 33 s (800 k-points) on 4 vCPUs (Intel Xeon).", "r²SCAN relaxation (6 atoms, 288 k-points, 3 steps): 15 s on 4 vCPUs (Intel Xeon).", "r²SCAN DFPT electron–phonon coupling with its ground state, Boltzmann resistivity and Eliashberg equations (6 atoms, 243 k-points, 9-point q-mesh, 9,000-point fine k- and q-mesh): 53 min on 16 vCPUs (Intel Xeon).", "Together these used 14 vCPU-hours."]}}